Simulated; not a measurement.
{"property": "core-level binding energies and their shifts (XPS)", "surface": "bare bixbyite Y₂O₃(111)", "species": "Hhfac (hexafluoroacetylacetone (enol)), after a reaction on the surface. It is split into C5HF6O2 (bonded to the surface's Y) and H (bonded to the surface's O). Within the adsorbate 1 O–H bond opened.", "structure_from": "r²SCAN+rVV10 in our DFT code relaxed it, after a search with a learned potential. That search was for the whole adsorbate and met this product on the way, so other products may lie lower, and the barrier to it wasn't calculated. In that functional it lies at -3.97 eV from the clean slab and the free adsorbate.", "series": ["Core levels of the products of the adsorption of Hhfac on bare oxides, changing the oxide", "Core levels of the products of the adsorption of Hhfac on bixbyite Y₂O₃(111), changing how the surface is ended"], "slab": "The slab was cut from the bulk crystal, with 3 trilayers, of which the lowest is held. Its back is bare and relaxed. Here its cell has 74 O, 48 Y, 5 C, 6 F and 2 H in all, on 1.94 nm², which makes 0.52 of the added species per nm².", "definition": "A binding energy is the energy that takes one electron out of that atom's core shell, with the other electrons relaxed and the nuclei held, as in the main line of an X-ray photoelectron spectrum (XPS). It counts from the clean face's vacuum level, with the substrate's own lines held where they are on the clean face, as spectra are aligned in practice. A measured spectrum counts from the sample's Fermi level, and so lies several eV lower, so it's the distances between the lines here, the substrate's included, that compare with one. A shift is this line less the other, so that a positive one is a higher binding energy. Its initial-state part is the change in the depth of the shell's Kohn–Sham level without a hole, and its final-state part is the rest, which is negative where the hole is better screened. Satellites, multiplets and vibrations are left out.", "method": "Plane-wave PAW DFT in VASP 6.6.1, in r²SCAN, HSE06 and PBEsol, all on that one structure, with a cutoff of 450 eV, real-space projectors, Gaussian smearing of 0.05 eV, the Γ point, and the Coulomb kernel cut off across the vacuum. The PAW files are O, Y_sv, C, F and H. Each energy is the difference of two self-consistent total energies, with and without the hole (ΔSCF). The hole is spherical and has no spin, and the rest of the core is frozen. The runs have no spin. The electron leaves the slab. Our own classical correction turns the thin slab, with a hole in every cell, into a thick solid with one hole. It treats the hole as a charge in a layered dielectric (after Komsa and Pasquarello, Phys. Rev. Lett. 110, 095505, 2013), whose permittivity is the slab's own answer to a field in r²SCAN. With a hole the bands' fillings are held, with few or no empty bands, so VASP's warnings of too few bands and of their order are expected. The energy is minimised until a step gains under 3 meV, or for at most 16 steps (twice, if those still gain over 30), in PBEsol from the ground state's orbitals, and then in each other functional from the last one's. That aims at the state which grows out of the ground state, though where the hole pulls an empty level down, electrons can drift into it. Charges are Bader's, from critic2, and count the hole's own. They're only a rough guide to a shift, since a hole makes its atom's basin swell, and the border between two atoms of one element moves easily. So a species' gain of Bader electrons overstates what the hole draws from the slab, most of all where its atom is bonded to the surface. A bond here is a distance within about 0.4 Å of the sum of two covalent radii.", "scale": "The calculation gives only differences, so each functional is made to match one measured line of each element, which no shift depends on: F 1s at 694.31 eV in HF gas (as given by Beach, 1985); O 1s at 539.9 eV in H2O gas (as given by Ozaki et al., 2016); C 1s at 290.84 eV in CH4 gas (as given by Wang and Chong, 2025); Y 3d5/2 at 155.8 eV from the Fermi level in yttrium (as given by the X-Ray Data Booklet), with HSE06 made to match r²SCAN on YCp3 gas instead. ", "known_errors": "Our lab check was on OH, water and small molecules on oxides, half of them on TiO₂. r²SCAN missed 14 measured shifts between two lines of one element in one sample by 0.30 eV on average, or 11% of their mean size (HSE06 by 0.31 eV and PBEsol by 0.29 eV), and by 1.1 at most, and had the right sign in 14 of the 14 of 0.2 eV or more. It missed 4 distances between lines of unlike elements by 0.34 eV on average, or 0.16% (HSE06 by 0.26 eV and PBEsol by 0.53 eV), and by 0.5 at most. That met our own marks. It had no case like this one, with such a species on this sort of substrate, so these values' errors may be larger. A transition metal's own line in a compound is less sure: r²SCAN missed 6 measured shifts of Ti, Cr, Fe and Co between gases by 0.45 eV on average, or 18% (HSE06 by 0.30 eV). The scale of Y is set in a metallic crystal, and carries over to other materials less well. On such scales r²SCAN's binding energies of gases were off from measurements by -0.1 to +0.1 eV for Sn, -1.2 to -0.3 eV for Ti, -1.1 to -0.3 eV for Cr, +0.3 to +0.4 eV for Fe and +0.2 to +0.9 eV for Co (at most 0.3%), and no other element was tested. A distance between such a line and another element's has that error too, and shifts between like compounds should be surer. On the molecules by which we chose the PAW files, r²SCAN's shifts differed on average from those of all-electron PySCF, whose whole core relaxes, by 0.03 eV for F (3%; 8 molecules; 0.01 eV in the final-state part alone), 0.03 eV for O (2%; 8 molecules; 0.05 eV in the final-state part alone), 0.05 eV for C (1%; 10 molecules; 0.03 eV in the final-state part alone) and 0.01 eV for Y (1%; 3 molecules; 0.03 eV in the final-state part alone). In tests on a few insulators and semiconductors, a line moved by 0.03 eV on average and 0.16 at most with the holes twice as far apart, at the same coverage (21 holes, in PBEsol); by 0.03 eV on average and 0.10 at most with a thicker slab (9 holes, in PBEsol); by 0.01 eV on average and 0.08 at most with a finer k-mesh (15 holes, in PBEsol); by 0.03 eV on average and 0.13 at most with a cutoff of 600 eV and exact projectors (9 holes, in r²SCAN). Between our thin slabs of one compound, the distance of the substrate's own lines from each other varies by up to about 0.4 eV (0.7 in SrTiO₃). No shift of a surface species from a free molecule was checked against measurements, and such a one also has the error of the face's vacuum level. The lines are for this coverage, and include the field of the species in the other cells. In three PBEsol tests outside metals, a quarter of the coverage moved a line by 0.14 to 0.37 eV, or 14 to 27% of the species' change to the vacuum level. A line also depends on its structure: bonds 0.02 Å shorter moved one molecule's Hf 4f by 0.22 eV.", "substrate": {"about": "Its own lines are of a hole on one atom near the clean slab's middle, which is only 4 Å under its outermost atoms, moved by their initial-state shifts to the mean of that element's atoms there.", "binding_energy_eV": {"Y 3d5/2": {"r²SCAN": 160.76, "HSE06": 160.86, "PBEsol": 160.67}, "O 1s": {"r²SCAN": 533.81, "HSE06": 533.75, "PBEsol": 534.05}}, "standard_deviation_of_those_atoms'_levels_in_r²SCAN_eV": {"Y": 0.09, "O": 0.18}, "electronic_permittivity_in_the_slab's_middle_in_r²SCAN": 3.9, "change_of_the_vacuum_level_from_the_clean_face's_in_r²SCAN_eV": -0.24}, "lines": [{"line": "F 1s", "atom": "F1", "which_is": "F in C5HF6O2, bonded to C, and to Y of the surface", "atoms_like_it_with_itself": 1, "bond_lengths_ang": {"C": [1.38], "surface Y": [2.71]}, "height_over_the_clean_face's_outermost_heavy_atom_ang": 1.4, "binding_energy_eV": {"r²SCAN": 693.75, "HSE06": 693.84, "PBEsol": 693.61}, "shifts": [{"from": "free Hhfac's F bonded to C (the mean of 6 such atoms, at 694.49 eV in r²SCAN, which lie from 694.41 to 694.63)", "eV": {"r²SCAN": -0.74, "HSE06": -0.69, "PBEsol": -0.84}, "initial-state_part_in_r²SCAN_eV": 0.61, "final-state_part_in_r²SCAN_eV": -1.35}], "in_r²SCAN": {"bader_charge_without_and_with_the_hole_e": [-0.68, 0.04], "species'_gain_of_bader_electrons_with_the_hole": 0.11, "correction_for_the_hole's_images_already_included_eV": 1.9}}, {"line": "O 1s", "atom": "O2", "which_is": "O in C5HF6O2, bonded to C, and to 2 Y of the surface", "atoms_like_it_with_itself": 1, "bond_lengths_ang": {"C": [1.26], "surface Y": [2.55, 2.71]}, "height_over_the_clean_face's_outermost_heavy_atom_ang": 0.6, "rerun": "So r²SCAN and HSE06 were run again from r²SCAN's own ground state, which stops sooner, with less of that transfer, and those are the values here. Where a transfer is real, the first value may be the better one. PBEsol's correction for the images takes the new dipole too. At first r²SCAN gave 537.26 eV.", "doubt": "Its energy was slow to settle, probably as electrons drifted into a level that the hole pulls down. So every functional's value may include some or all of that transfer, and a measured line may be split, or lie higher. ", "binding_energy_eV": {"r²SCAN": 537.43, "HSE06": 537.43, "PBEsol": 537.38}, "shifts": [{"from": "the substrate's own line", "eV": {"r²SCAN": 3.62, "HSE06": 3.68, "PBEsol": 3.34}, "initial-state_part_in_r²SCAN_eV": 3.02, "final-state_part_in_r²SCAN_eV": 0.6}, {"from": "free Hhfac's O bonded to C", "eV": {"r²SCAN": -1.47, "HSE06": -1.48, "PBEsol": -1.56}, "initial-state_part_in_r²SCAN_eV": 0.01, "final-state_part_in_r²SCAN_eV": -1.48}], "in_r²SCAN": {"bader_charge_without_and_with_the_hole_e": [-1.23, -0.75], "species'_gain_of_bader_electrons_with_the_hole": 0.27, "correction_for_the_hole's_images_already_included_eV": 1.8}}, {"line": "C 1s", "atom": "C3", "which_is": "C in C5HF6O2, bonded to O and 2 C", "atoms_like_it_with_itself": 2, "bond_lengths_ang": {"O": [1.25], "C": [1.4, 1.54]}, "height_over_the_clean_face's_outermost_heavy_atom_ang": 1.7, "binding_energy_eV": {"r²SCAN": null, "HSE06": null, "PBEsol": null}}, {"line": "O 1s", "atom": "O4", "which_is": "O in C5HF6O2, bonded to C, and to Y of the surface", "atoms_like_it_with_itself": 1, "bond_lengths_ang": {"C": [1.25], "surface Y": [2.46]}, "height_over_the_clean_face's_outermost_heavy_atom_ang": 0.7, "rerun": "So r²SCAN and HSE06 were run again from r²SCAN's own ground state, which stops sooner, with less of that transfer, and those are the values here. Where a transfer is real, the first value may be the better one. PBEsol's correction for the images takes the new dipole too. At first r²SCAN gave 537.21 eV.", "doubt": "Its energy was slow to settle, probably as electrons drifted into a level that the hole pulls down. So every functional's value may include some or all of that transfer, and a measured line may be split, or lie higher. ", "binding_energy_eV": {"r²SCAN": 537.38, "HSE06": 537.37, "PBEsol": 537.31}, "shifts": [{"from": "the substrate's own line", "eV": {"r²SCAN": 3.57, "HSE06": 3.62, "PBEsol": 3.27}, "initial-state_part_in_r²SCAN_eV": 2.91, "final-state_part_in_r²SCAN_eV": 0.66}, {"from": "free Hhfac's O bonded to C", "eV": {"r²SCAN": -1.53, "HSE06": -1.54, "PBEsol": -1.63}, "initial-state_part_in_r²SCAN_eV": -0.1, "final-state_part_in_r²SCAN_eV": -1.43}], "in_r²SCAN": {"bader_charge_without_and_with_the_hole_e": [-1.22, -0.74], "species'_gain_of_bader_electrons_with_the_hole": 0.26, "correction_for_the_hole's_images_already_included_eV": 1.81}}, {"line": "F 1s", "atom": "F5", "which_is": "F in C5HF6O2, bonded to C", "atoms_like_it_with_itself": 5, "bond_lengths_ang": {"C": [1.33]}, "height_over_the_clean_face's_outermost_heavy_atom_ang": 3.7, "binding_energy_eV": {"r²SCAN": 694.15, "HSE06": 694.23, "PBEsol": 694.04}, "shifts": [{"from": "free Hhfac's F bonded to C (the mean of 6 such atoms, at 694.49 eV in r²SCAN, which lie from 694.41 to 694.63)", "eV": {"r²SCAN": -0.34, "HSE06": -0.3, "PBEsol": -0.41}, "initial-state_part_in_r²SCAN_eV": 0.51, "final-state_part_in_r²SCAN_eV": -0.85}], "in_r²SCAN": {"bader_charge_without_and_with_the_hole_e": [-0.66, 0.07], "species'_gain_of_bader_electrons_with_the_hole": 0.12, "range_of_the_like_atoms'_initial-state_shifts_from_this_one_eV": [-0.06, 0.02], "correction_for_the_hole's_images_already_included_eV": 2.08}}, {"line": "C 1s", "atom": "C6", "which_is": "C in C5HF6O2, bonded to 3 F and C", "atoms_like_it_with_itself": 2, "bond_lengths_ang": {"F": [1.33, 1.34, 1.36], "C": [1.54]}, "height_over_the_clean_face's_outermost_heavy_atom_ang": 2.4, "doubt": "Its energy was slow to settle, probably as electrons drifted into a level that the hole pulls down. So every functional's value may include some or all of that transfer, and a measured line may be split, or lie higher. ", "binding_energy_eV": {"r²SCAN": 297.97, "HSE06": 298.33, "PBEsol": 297.68}, "shifts": [{"from": "free Hhfac's C bonded to 3 F and C (the mean of 2 such atoms, at 298.93 eV in r²SCAN, which lie from 298.76 to 299.11)", "eV": {"r²SCAN": -0.96, "HSE06": -0.87, "PBEsol": -1.04}, "initial-state_part_in_r²SCAN_eV": 0.28, "final-state_part_in_r²SCAN_eV": -1.24}], "in_r²SCAN": {"bader_charge_without_and_with_the_hole_e": [1.81, 0.86], "species'_gain_of_bader_electrons_with_the_hole": 0.21, "correction_for_the_hole's_images_already_included_eV": 1.94}}, {"line": "C 1s", "atom": "C7", "which_is": "C in C5HF6O2, bonded to H and 2 C", "atoms_like_it_with_itself": 1, "bond_lengths_ang": {"H": [1.08], "C": [1.39, 1.4]}, "height_over_the_clean_face's_outermost_heavy_atom_ang": 2.3, "rerun": "So r²SCAN and HSE06 were run again from r²SCAN's own ground state, which stops sooner, with less of that transfer, and those are the values here. Where a transfer is real, the first value may be the better one. PBEsol's correction for the images takes the new dipole too. At first r²SCAN gave 290.22 eV.", "doubt": "Its energy was slow to settle, probably as electrons drifted into a level that the hole pulls down. So every functional's value may include some or all of that transfer, and a measured line may be split, or lie higher. ", "binding_energy_eV": {"r²SCAN": 290.37, "HSE06": 290.44, "PBEsol": 290.3}, "shifts": [{"from": "free Hhfac's C bonded to H and 2 C", "eV": {"r²SCAN": -1.42, "HSE06": -1.39, "PBEsol": -1.51}, "initial-state_part_in_r²SCAN_eV": -0.12, "final-state_part_in_r²SCAN_eV": -1.3}], "in_r²SCAN": {"bader_charge_without_and_with_the_hole_e": [0.04, -1.24], "species'_gain_of_bader_electrons_with_the_hole": 0.23, "correction_for_the_hole's_images_already_included_eV": 1.89}}, {"line": "Y 3d5/2", "atom": "Y8", "which_is": "surface Y bonded to 5 O, and to 2 O of the species", "atoms_like_it_with_itself": 1, "bond_lengths_ang": {"O": [2.22, 2.27, 2.28, 2.32, 2.34], "species O": [2.46, 2.55]}, "height_over_the_clean_face's_outermost_heavy_atom_ang": -1.1, "binding_energy_eV": {"r²SCAN": 161.07, "HSE06": 161.2, "PBEsol": 160.96}, "shifts": [{"from": "the substrate's own line", "eV": {"r²SCAN": 0.32, "HSE06": 0.33, "PBEsol": 0.29}, "initial-state_part_in_r²SCAN_eV": 0.23, "final-state_part_in_r²SCAN_eV": 0.09}], "in_r²SCAN": {"bader_charge_without_and_with_the_hole_e": [2.23, 2.55], "correction_for_the_hole's_images_already_included_eV": 1.64}}, {"line": "O 1s", "atom": "O9", "which_is": "surface O bonded to H and 3 Y", "atoms_like_it_with_itself": 1, "bond_lengths_ang": {"H": [0.96], "Y": [2.4, 2.4, 2.41]}, "height_over_the_clean_face's_outermost_heavy_atom_ang": 0.2, "binding_energy_eV": {"r²SCAN": 536.54, "HSE06": 536.51, "PBEsol": 536.57}, "shifts": [{"from": "the substrate's own line", "eV": {"r²SCAN": 2.73, "HSE06": 2.76, "PBEsol": 2.52}, "initial-state_part_in_r²SCAN_eV": 1.37, "final-state_part_in_r²SCAN_eV": 1.36}], "in_r²SCAN": {"bader_charge_without_and_with_the_hole_e": [-1.41, -0.86], "correction_for_the_hole's_images_already_included_eV": 1.73}}, {"line": "Y 3d5/2", "atom": "Y10", "which_is": "surface Y bonded to 5 O, and to F of the species", "atoms_like_it_with_itself": 1, "bond_lengths_ang": {"O": [2.21, 2.22, 2.24, 2.25, 2.25], "species F": [2.71]}, "height_over_the_clean_face's_outermost_heavy_atom_ang": -1.2, "binding_energy_eV": {"r²SCAN": 160.98, "HSE06": 161.11, "PBEsol": 160.88}, "shifts": [{"from": "the substrate's own line", "eV": {"r²SCAN": 0.23, "HSE06": 0.25, "PBEsol": 0.21}, "initial-state_part_in_r²SCAN_eV": 0.19, "final-state_part_in_r²SCAN_eV": 0.04}], "in_r²SCAN": {"bader_charge_without_and_with_the_hole_e": [2.18, 2.49], "correction_for_the_hole's_images_already_included_eV": 1.62}}, {"line": "Y 3d5/2", "atom": "Y11", "which_is": "surface Y bonded to 5 O, and to O of the species", "atoms_like_it_with_itself": 1, "bond_lengths_ang": {"O": [2.2, 2.21, 2.21, 2.24, 2.4], "species O": [2.71]}, "height_over_the_clean_face's_outermost_heavy_atom_ang": -0.8, "binding_energy_eV": {"r²SCAN": 161.22, "HSE06": 161.36, "PBEsol": 161.11}, "shifts": [{"from": "the substrate's own line", "eV": {"r²SCAN": 0.46, "HSE06": 0.5, "PBEsol": 0.44}, "initial-state_part_in_r²SCAN_eV": 0.35, "final-state_part_in_r²SCAN_eV": 0.11}], "in_r²SCAN": {"bader_charge_without_and_with_the_hole_e": [2.22, 2.53], "correction_for_the_hole's_images_already_included_eV": 1.65}}], "agreement_of_the_functionals": {"shifts_whose_sign_they_agree_on": 12, "shifts_whose_sign_they_disagree_on": 0, "their_mean_span": "0.15 eV, or 10% of the shifts' mean size"}, "clean_face's_top_atoms'_binding_energies_in_r²SCAN_eV": ["O bonded to 3 Y, 0.3 Å deep: 533.09", "Y bonded to 6 O, 1.0 Å deep: 160.40", "Y bonded to 5 O, 0.8 Å deep: 160.79", "O bonded to 4 Y, 1.6 Å deep: 533.54"], "structure": {"about": "In Å, with z along the outward normal. The atoms with lines are numbered, and the rest of the species and the slab's nearest atoms follow.", "cell_ang": [[14.966, 0.0, 0.0], [-7.483, 12.961, 0.0], [0.0, 0.0, 22.0]], "atoms": ["F1 0.00 0.00 0.00", "O2 4.50 2.01 -0.77", "C3 2.32 0.31 0.32", "O4 2.73 -0.34 -0.66", "F5 4.02 3.59 2.29", "C6 4.26 3.54 0.98", "C7 2.85 1.48 0.88", "Y8 4.28 0.15 -2.50", "O9 7.84 2.46 -1.16", "Y10 0.30 0.64 -2.61", "Y11 6.07 3.70 -2.20", "C 3.88 2.21 0.31", "C 1.01 -0.24 0.91", "F 0.63 0.32 2.05", "F 1.06 -1.56 1.07", "F 5.56 3.82 0.77", "F 3.55 4.54 0.39", "H 2.40 1.86 1.78", "H 7.94 2.31 -0.22", "O 4.13 4.29 -3.04", "O 7.80 4.37 -3.39", "O 0.16 2.70 -1.83", "O 6.00 5.85 -1.68", "O 0.43 0.50 -4.82", "O 6.17 -0.84 -1.86", "O 5.87 1.70 -3.19", "O 0.14 -1.59 -2.79", "O -1.83 1.10 -3.17", "O 2.41 1.37 -2.89", "O 4.12 0.03 -4.77", "O 3.83 -2.13 -2.79", "Y 9.67 3.57 -2.25", "Y 7.73 0.48 -2.53", "O 1.94 5.77 -1.88", "O 9.63 1.55 -3.46", "Y 4.00 6.54 -2.20", "Y 2.04 3.59 -2.43", "Y -1.59 1.36 -5.39", "Y 2.44 1.49 -5.20", "Y -1.82 3.38 -2.42", "Y 0.00 -1.68 -5.21", "Y 1.82 -3.10 -2.61"]}, "run_times": ["the ground state of a slab in VASP, in PBEsol and then r²SCAN and then HSE06, with its answer to a field (135 atoms): 4,569 s on 16 vCPUs (AMD EPYC).", "a core hole of a slab in VASP, in PBEsol and then r²SCAN and then HSE06, 11 runs (135 atoms): 2,635 to 5,709 s each on 16 vCPUs (AMD EPYC, Intel Xeon).", "a core hole of a slab in VASP, in r²SCAN and then HSE06, 3 runs (135 atoms): 3,433 to 6,529 s each on 16 vCPUs (AMD EPYC, Intel Xeon)."]}